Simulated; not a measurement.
{"formula": "Sr3RhZn3", "space_group": "C2/m", "property": "plasma frequency and Fermi velocity", "method": {"name": "r²SCAN", "program": "The DFT code and BoltzTraP2 26.3.1", "known_error": "In our tests on 28 metals, its plasma frequencies missed the measured ones by 13% in the median and were mostly too high, most of all in the magnets Fe and FeSn, at 1.7 and 2.6 times the measured."}, "notes": ["BoltzTraP2 interpolated the bands from 3032 irreducible k-points. The sums over the Fermi surface are at 300 K, without spin–orbit coupling. The plasma frequency is Drude's, unscreened. All electrons are taken to have one mean free path λ, which isn't calculated. Correlations that make electrons heavier are left out."], "values": {"plasma_frequency_eV": 2.83, "rms_fermi_velocity_1e5_m_per_s": 3.57, "resistivity_times_mean_free_path_1e-16_ohm_m2": 24.9, "lowest_plasma_frequency_eV": 2.2, "highest_plasma_frequency_eV": 3.27, "resistivity_times_mean_free_path_along_best_axis_1e-16_ohm_m2": 19.9, "resistivity_times_mean_free_path_along_worst_axis_1e-16_ohm_m2": 36.2}, "structure": {"cell": {"a": 11.523, "b": 4.384, "c": 15.761, "beta": 107.49}, "sites": [["Sr", "4i", 0.0247, 0, 0.391], ["Sr", "4i", 0.1073, 0, 0.9213], ["Sr", "4i", 0.2544, 0, 0.2445], ["Rh", "4i", 0.275, 0, 0.6148], ["Zn", "4i", 0.3117, 0, 0.462], ["Zn", "4i", 0.4042, 0, 0.9192], ["Zn", "4i", 0.4425, 0, 0.7614]], "relaxed_in": "r²SCAN", "starting_structure": "a calculated one from the Alexandria database"}, "ground_state": {"method": "r²SCAN", "program": "dft", "energy_above_hull_meV_per_atom": 20, "magnetic_order": "none"}, "notes_on_the_results": {"notes": ["The plasma frequency is 3.27 eV along b, 2.93 at 2° from the normal to the ab plane and 2.20 at 2° from a, with a root mean square of 2.83. On their own k-mesh, these sums have 0.65 states per eV and atom at the Fermi level.", "The resistivity times λ is 19.9 × 10⁻¹⁶ Ω m² along b, 23.5 at 8° from the normal to the ab plane and 36.2 at 8° from a, with a harmonic mean of 24.9."]}, "run_times": {"this_property": ["r²SCAN single point with band energies, 10 runs (14 atoms, 120 k-points): from 21 s (bands at 64 k-points) to 90 s (bands at 1,516 k-points) on 16 vCPUs, summing to 9.5 min.", "BoltzTraP2, band interpolation and Boltzmann transport, 5 runs (14 atoms, 9 bands): from 2 s (64 irreducible k-points) to 52 s (3,032 irreducible k-points) on 4 vCPUs (AMD EPYC), summing to 68 s.", "Together these used 2.6 vCPU-hours."]}}